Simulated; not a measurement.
{"formula": "CaAuSn2", "space_group": "Cmcm", "property": "orbital make-up of the electronic states", "method": {"name": "r²SCAN, with Löwdin's projections of the states", "program": "our DFT code", "known_error": "In our tests on 61 crystals, our DFT code and VASP agreed within 0.05 eV on a centre and 1 point on a share nine times in ten, but another choice of orbitals often changes a share by 10 to 60% of itself, and typically moves a centre by 0.1 eV, or by 0.3 for an early metal's d and 0.7 for a metal's p."}, "notes": ["Our DFT code projects the states on free atoms' orbitals, made orthogonal by Löwdin's method, and our own script averages over energy, so counts and shares are approximate.", "A shell's centre is the mean energy of the middle 80% of its filled states, over all its element's atoms, and its marks are the means around their 10% and 90% points. Its count includes its share of the bonds, so a formally empty shell has one too.", "Energies are from the Fermi level, and states are counted down to −12 eV, or −17 for Sn 5s and Sn 5p. A shell may have gaps between its marks, so its centre is a mean and needn't be a level. Weight in a distant band can pull a mark far out, and the centre too.", "Densities of states are of both spins, and are converged to about 5%, except beside narrow peaks and in dips. Those at the Fermi level are averaged over about 0.1 eV, so beside a steep edge they take in its tail.", "The rest of the states lies in shells that aren't named, such as most elements' outer s, or in no orbital, as between the atoms. Most metals' empty p shells aren't projected on, so their neighbours' counts and shares take in part of that weight.", "The empty d shell of Ca is projected on for the shares, and not for the counts.", "The d shell of Ca is wide enough to take in part of the neighbours' states, so its weight at the Fermi level can be too high.", "These states are calculated without spin–orbit coupling, which would split Au 5d and Sn 5p.", "The remaining notes are on the crystal's structure and ground state.", "r²SCAN puts grey tin, the reference for Sn, about 0.1 eV per atom too far below white tin, the metal (against the real difference in Mehl et al., arXiv:2010.07168). So a metal's formation energy can be about 0.1 eV too high for each Sn atom, as our fit to measured intermetallics also finds, with a wide scatter. That changes its energy above the hull only where elemental Sn is a competing phase."], "structure": {"cell": {"a": 4.509, "b": 11.703, "c": 7.514}, "sites": [["Ca", "4c", 0, 0.0817, 0.25], ["Au", "4c", 0, 0.8132, 0.25], ["Sn", "8f", 0, 0.3677, 0.0404]], "relaxed_in": "r²SCAN", "starting_structure": "a calculated one from the Alexandria database"}, "values": {"filled_shells": {"Au 5d": {"electrons_per_atom": 9.6, "centre_eV": -5.4, "lower_mark_eV": -6.3, "upper_mark_eV": -4.2}, "Sn 5s": {"electrons_per_atom": 1.7, "centre_eV": -7.47, "lower_mark_eV": -10.0, "upper_mark_eV": -2.4}, "Sn 5p": {"electrons_per_atom": 3.0, "centre_eV": -3.23, "lower_mark_eV": -7.0, "upper_mark_eV": -0.8}}, "states_at_the_fermi_level_per_eV_per_atom": 0.28, "mean_states_per_eV_per_atom_in_ranges_from_the_fermi_level": {"−1.5 to 0 eV": 0.33, "−0.3 to 0 eV": 0.29, "0 to 0.3 eV": 0.3, "0 to 1.5 eV": 0.48}, "shares_at_the_fermi_level_percent": {"Sn 5p": 51, "Ca 3d": 23, "Sn 5s": 9, "Au 5d": 7, "the rest": 10}, "states_at_the_fermi_level_per_eV_per_atom_of_its_element": {"Ca 3d": 0.26, "Au 5d": 0.075, "Sn 5s": 0.053, "Sn 5p": 0.29}}, "ground_state": {"method": "r²SCAN", "program": "our DFT code", "energy_above_hull_meV_per_atom": 111, "magnetic_order": "none"}, "notes_on_the_results": {"notes": ["Within 1.5 eV of the Fermi level the density of states, per eV and atom and averaged over about 0.1 eV, is highest (0.66) at +1.00 eV. Within 1.5 eV of the Fermi level it is lowest (0.28) at +0.05 eV."]}, "run_times": {"this_property": ["Our DFT code, r²SCAN single point with density of states, 2 runs (8 atoms, 405 k-points, 2,304-point k-mesh for the density of states): 21 to 33 s each on 16 vCPUs (AMD EPYC).", "Of these, the runs added for the analysis of the shells (methods run: r²SCAN) used 5.6 vCPU-minutes.", "Of these, the runs added for the analysis of the Fermi level (methods run: r²SCAN) used 8.8 vCPU-minutes.", "A calculation may also rest on runs that weren't added for it."]}}